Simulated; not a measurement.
{"material": "P6₃/mmc AuSn(10-10) on P4₂/mnm Ti₂N(111)", "family": "joints between two conductors", "design": {"substrate": "Ti2N", "film": "AuSn", "fit": 1}, "method": "One abrupt interface between two stoichiometric slabs in vacuum, at 0 K, with the film strained to the substrate. Each crystal was relaxed beforehand in r²SCAN+rVV10 in VASP. The learned potential PET-MAD ranked its faces and endings, and with D3 chose the arrangement, and but for a ferromagnet set the film's thinning and inner displacements and each slab's far face, which DFT holds as they are. r²SCAN+rVV10 in our DFT code (PAW, 480 eV, dipole correction) relaxed up to 6 Å on each side of the interface, and the same atoms of each slab alone, for up to three pairs of endings. The values are those of the pair with the highest work of separation less what its two cuts cost in the potential.", "check_against_measurements": {"summary": "The works were compared with published values for 30 pairs. The 6 pairs of solid elements, whose values rest on estimated surface energies, were 0.27 J/m² off (root mean square), but the 24 of a metal on a carbide, nitride or boride, mostly measured as liquid drops and then raised by 28% (the median by which the solid metals' calculated surface energies exceed their liquids' measured surface tensions), were 1.3 J/m² too high on average, and their differences hardly beat predicting none (1.15 against 1.26 J/m²). The work functions of 41 faces, nearly all of elements, were 0.31 eV off, and 0.11 eV too low on average. Works between other compounds, and the distance, are unchecked. About a fifth of the library was added after this comparison: most of its magnets, ordered alloys and semimetals, every crystal of over 24 atoms, and those with Pr, Nd or a noble gas.", "properties": {"work of separation": {"bar": "missed, with an error in a change of 1.18 J/m², against a bar of 0.45 and 1.44 for predicting no change", "least_change_taken_as_resolved": "1.45 J/m²"}, "contact potential": {"bar": "missed, with an error in a change of 0.41 eV, against a bar of 0.30 and 0.82 for predicting no change", "least_change_taken_as_resolved": "0.45 eV"}}}, "known_limit": "Where a line on other endings gives only their values, their warnings weren't printed. Such an ending may have a field, charge in its bands, next to no gap or rearranged atoms, as about half of those in a test of junctions did.", "warnings": ["Nothing tests whether the two crystals would react, or whether this interface could be grown. Other faces, endings or oxygen contents can give very different values."], "caution": "Some of these results are doubtful; see the notes after them.", "substrate": {"formula": "Ti2N", "space_group": "P4_2/mnm", "lattice_lengths_A": [4.933, 4.933, 3.024], "face": "(111)", "cells_in_the_ending": 1, "outer_planes_before_relaxing": "Ti₃N, Ti at 0.4 Å, N at 1.4 Å, Ti₃N at 2.4 Å", "bare_work_function_eV": 4.38}, "film": {"formula": "AuSn", "space_group": "P6_3/mmc", "lattice_lengths_A": [4.334, 4.334, 5.586], "face": "(10-10)", "cells_in_the_ending": 1, "outer_planes_before_relaxing": "Sn, Au₂ at 1.3 Å, Sn at 2.5 Å", "bare_work_function_eV": 4.37}, "fit": "4 cells of AuSn(10-10) on 3 of Ti₂N(111), with [1-213] along [1-10], in 96.6 Å² and 172 atoms; the film is strained by +1.1% and −1.3% in the plane and +0.2% along its normal", "values": {"work_of_separation_J_per_m2": 2.76, "shortest_distance_across_A": 2.69, "contact_potential_eV": -0.0}, "standard_errors": {}, "definitions": {"work_of_separation_J_per_m2": "The energy to part the interface into two relaxed slabs, with the film still strained.", "shortest_distance_across_A": "The shortest distance between an atom of the substrate and one of the film.", "contact_potential_eV": "The film's work function less the substrate's, on the bare faces that join."}, "search": ["the learned potential PET-MAD, with D3's dispersion, relaxed 32 placings of 2 pairs of endings, and has a work of separation of 3.01 J/m² for this one", "Ti₂N ends, before relaxing and in one cell of its face, in Ti₃N, Ti at 0.4 Å, N at 1.4 Å, Ti₃N at 2.4 Å", "AuSn ends, before relaxing and in one cell of its face, in Sn, Au₂ at 1.3 Å, Sn at 2.5 Å"], "other_endings": ["in the same DFT with Ti₂N ending in N, Ti₃N at 1.1 Å, Ti at 1.4 Å, N at 2.3 Å, which ranks 1.11 J/m² behind: contact potential +0.27 eV and work of separation 1.65 J/m²"], "bonding": "shortest distance across 2.69 Å (Au–Ti, the film's atom first); contacts within 1.17 times their covalent radii and 0.7 Å of both atoms' shortest: Au–Ti 23.8 per nm² at 2.69–3.44 Å, Sn–Ti 11.4 per nm² at 2.83–3.48 Å", "structure": {"cell_A": [[4.206, 5.566, 0.0], [-13.152, 5.566, 0.0], [0.0, 0.0, 40.96]], "symbols": "N Ti Ti Ti N Ti N Ti Ti Ti N Ti N Ti Ti Ti N Ti N Ti Ti Ti N Ti N Ti Ti Ti N Ti N Ti Ti Ti N Ti N Ti Ti Ti N Ti N Ti Ti Ti N Ti N Ti Ti Ti N Ti N Ti Ti Ti N Ti N Ti Ti Ti N Ti N Ti Ti Ti N Ti N Ti Ti Ti N Ti N Ti Ti Ti N Ti N Ti Ti Ti N Ti N Ti Ti Ti N Ti N Ti Ti Ti N Ti N Ti Ti Ti N Ti Sn Au Au Sn Sn Au Au Sn Sn Au Au Sn Sn Au Au Sn Sn Au Au Sn Sn Au Au Sn Sn Au Au Sn Sn Au Au Sn Sn Au Au Sn Sn Au Au Sn Sn Au Au Sn Sn Au Au Sn Sn Au Au Sn Sn Au Au Sn Sn Au Au Sn Sn Au Au Sn", "substrate_atoms": 108, "positions_from_the_learned_potential_A": [[-6.86, 9.55, 6.7], [-2.33, 6.13, 7.5], [-6.85, 3.4, 7.64], [-5.14, 5.66, 7.64], [-3.91, 7.32, 7.42], [-5.55, 8.56, 7.71], [-8.39, 10.71, 8.7], [-3.87, 7.3, 9.63], [-8.49, 4.63, 9.82], [-6.78, 6.9, 9.82], [-5.53, 8.55, 9.8], [-7.16, 9.79, 10.09], [-2.62, 6.36, 10.98], [-5.45, 8.49, 11.9], [-4.27, 5.82, 12.11], [-2.56, 8.09, 12.11], [-7.1, 9.74, 12.11], [-8.74, 10.98, 12.32], [-4.21, 7.55, 13.25], [-7.03, 9.69, 14.18], [-5.85, 7.01, 14.38], [-8.34, 3.72, 14.38], [-8.67, 10.93, 14.39], [-2.95, 6.6, 14.6], [-5.79, 8.75, 15.51], [-8.59, 10.89, 16.48], [-7.42, 8.22, 16.68], [-9.93, 4.91, 16.68], [-2.88, 6.54, 16.65], [-4.53, 7.8, 16.83], [-7.35, 9.96, 17.84], [-2.86, 6.5, 18.68], [-7.42, 3.74, 18.95], [-5.66, 6.11, 18.9], [-4.48, 7.74, 18.88], [-6.08, 8.95, 19.11], [0.51, 3.99, 6.7], [-8.12, 6.13, 7.5], [-8.43, 8.96, 7.64], [-10.93, 5.66, 7.64], [-9.69, 7.32, 7.42], [1.82, 3.0, 7.71], [-1.02, 5.14, 8.7], [-9.66, 7.3, 9.63], [3.08, 4.63, 9.82], [0.59, 1.34, 9.82], [1.83, 2.98, 9.8], [0.2, 4.22, 10.09], [-8.41, 6.36, 10.98], [1.91, 2.93, 11.9], [-10.06, 5.82, 12.11], [-8.35, 8.09, 12.11], [0.27, 4.17, 12.11], [-1.38, 5.41, 12.32], [-9.99, 7.55, 13.25], [0.33, 4.12, 14.18], [-11.63, 7.02, 14.38], [-9.92, 9.28, 14.38], [-1.31, 5.36, 14.39], [-8.74, 6.61, 14.61], [1.59, 3.18, 15.51], [-1.26, 5.29, 16.48], [-0.04, 2.65, 16.67], [1.64, 4.91, 16.65], [-8.66, 6.55, 16.67], [-10.31, 7.8, 16.85], [0.01, 4.37, 17.83], [-8.6, 6.53, 18.72], [-9.01, 9.36, 18.89], [-11.45, 6.16, 18.94], [-10.23, 7.77, 18.92], [1.34, 3.46, 19.12], [-5.28, 3.99, 6.7], [-0.75, 0.56, 7.5], [-1.06, 3.4, 7.64], [0.65, 5.66, 7.64], [-2.33, 1.75, 7.42], [-3.97, 3.0, 7.71], [-6.81, 5.14, 8.7], [-2.29, 1.73, 9.63], [-2.71, 4.63, 9.82], [-0.99, 6.9, 9.82], [-3.95, 2.98, 9.8], [-5.58, 4.22, 10.09], [-1.04, 0.79, 10.98], [-3.87, 2.93, 11.9], [1.51, 5.82, 12.11], [-0.98, 2.52, 12.11], [-5.52, 4.17, 12.11], [-7.16, 5.41, 12.32], [-2.63, 1.98, 13.25], [-5.45, 4.12, 14.18], [-0.07, 7.01, 14.37], [-2.56, 3.72, 14.37], [-7.1, 5.36, 14.4], [-1.37, 1.04, 14.59], [-4.21, 3.18, 15.5], [-7.03, 5.3, 16.49], [-5.84, 2.64, 16.67], [-4.16, 4.9, 16.66], [-1.29, 0.99, 16.63], [-2.93, 2.25, 16.79], [-5.79, 4.35, 17.83], [-1.3, 0.93, 18.64], [-1.63, 3.76, 18.94], [0.12, 6.16, 18.84], [-2.89, 2.21, 18.82], [-4.48, 3.42, 19.11], [-3.2, 3.68, 34.26], [-5.32, 2.28, 33.1], [-5.41, 5.08, 33.11], [-7.61, 6.47, 32.0], [-5.39, 3.69, 30.62], [-3.19, 2.29, 29.45], [-3.26, 5.08, 29.45], [-5.46, 6.47, 28.2], [-3.22, 3.68, 26.95], [-5.35, 2.32, 25.66], [-5.45, 5.12, 25.75], [-7.59, 6.39, 24.21], [-4.52, 3.83, 23.43], [-3.01, 1.96, 21.95], [-3.31, 5.04, 20.9], [-6.35, 4.85, 21.44], [-7.54, 3.68, 34.26], [-5.46, 7.85, 33.1], [-9.75, 5.08, 33.11], [-11.95, 6.47, 32.0], [-5.52, 9.25, 30.62], [-3.32, 7.86, 29.45], [-7.59, 5.08, 29.45], [-9.8, 6.47, 28.2], [-7.56, 3.68, 26.95], [-5.55, 7.86, 25.75], [-9.71, 5.08, 25.65], [-11.98, 6.52, 24.55], [-5.96, 9.18, 23.28], [-3.99, 7.94, 21.93], [-9.14, 5.04, 20.92], [-10.86, 7.09, 21.91], [-7.67, 9.25, 34.26], [-9.8, 7.85, 33.1], [3.27, 5.08, 33.11], [1.07, 6.47, 32.0], [-9.86, 9.25, 30.62], [-7.66, 7.86, 29.45], [-11.93, 5.08, 29.45], [-0.99, 0.9, 28.2], [-7.69, 9.25, 26.95], [-9.8, 7.83, 25.8], [3.26, 5.05, 25.66], [1.05, 6.33, 24.45], [-9.3, 9.14, 23.33], [-7.26, 7.39, 20.98], [-7.78, 10.13, 21.21], [2.52, 5.13, 21.17], [1.14, 3.68, 34.26], [-0.98, 2.28, 33.1], [-1.07, 5.08, 33.11], [-3.27, 6.47, 32.0], [-1.05, 3.69, 30.62], [1.15, 2.29, 29.45], [1.08, 5.08, 29.45], [-1.12, 6.47, 28.2], [1.12, 3.68, 26.95], [-1.04, 2.29, 25.78], [-1.18, 5.12, 25.67], [-3.34, 6.64, 24.31], [-1.16, 3.52, 23.33], [-0.21, 2.01, 20.83], [-0.27, 4.83, 21.18], [-1.48, 7.32, 21.1]], "relaxed_positions_A": [[-6.86, 9.55, 6.7], [-2.33, 6.13, 7.5], [-6.85, 3.4, 7.64], [-5.14, 5.66, 7.64], [-3.91, 7.32, 7.42], [-5.55, 8.56, 7.71], [-8.39, 10.71, 8.7], [-3.87, 7.3, 9.63], [-8.49, 4.63, 9.82], [-6.78, 6.9, 9.82], [-5.53, 8.55, 9.8], [-7.16, 9.79, 10.09], [-2.62, 6.36, 10.98], [-5.45, 8.49, 11.9], [-4.27, 5.82, 12.11], [-2.56, 8.09, 12.11], [-7.1, 9.74, 12.11], [-8.74, 10.98, 12.32], [-4.21, 7.55, 13.25], [-7.03, 9.69, 14.18], [-5.85, 7.01, 14.38], [-8.34, 3.71, 14.38], [-8.67, 10.93, 14.4], [-2.96, 6.61, 14.6], [-5.79, 8.76, 15.52], [-8.6, 10.88, 16.49], [-7.43, 8.23, 16.7], [-9.93, 4.91, 16.7], [-2.88, 6.55, 16.65], [-4.53, 7.8, 16.83], [-7.34, 9.95, 17.86], [-2.86, 6.52, 18.67], [-7.43, 3.76, 18.94], [-5.64, 6.11, 18.92], [-4.49, 7.75, 18.89], [-6.07, 8.96, 19.14], [0.51, 3.99, 6.7], [-8.12, 6.13, 7.5], [-8.43, 8.96, 7.64], [-10.93, 5.66, 7.64], [-9.69, 7.32, 7.42], [1.82, 3.0, 7.71], [-1.02, 5.14, 8.7], [-9.66, 7.3, 9.63], [3.08, 4.63, 9.82], [0.59, 1.34, 9.82], [1.83, 2.98, 9.8], [0.2, 4.22, 10.09], [-8.41, 6.36, 10.98], [1.91, 2.93, 11.9], [-10.06, 5.82, 12.11], [-8.35, 8.09, 12.11], [0.27, 4.17, 12.11], [-1.38, 5.41, 12.32], [-9.99, 7.55, 13.25], [0.33, 4.12, 14.18], [-11.63, 7.01, 14.38], [-9.92, 9.28, 14.38], [-1.31, 5.36, 14.4], [-8.74, 6.61, 14.61], [1.58, 3.19, 15.52], [-1.26, 5.3, 16.48], [-0.05, 2.66, 16.69], [1.63, 4.92, 16.67], [-8.66, 6.56, 16.67], [-10.32, 7.81, 16.84], [0.0, 4.37, 17.83], [-8.62, 6.53, 18.72], [-9.0, 9.33, 18.91], [-11.45, 6.15, 18.96], [-10.24, 7.77, 18.93], [1.33, 3.46, 19.15], [-5.28, 3.99, 6.7], [-0.75, 0.56, 7.5], [-1.06, 3.4, 7.64], [0.65, 5.66, 7.64], [-2.33, 1.75, 7.42], [-3.97, 3.0, 7.71], [-6.81, 5.14, 8.7], [-2.29, 1.73, 9.63], [-2.71, 4.63, 9.82], [-0.99, 6.9, 9.82], [-3.95, 2.98, 9.8], [-5.58, 4.22, 10.09], [-1.04, 0.79, 10.98], [-3.87, 2.93, 11.9], [1.51, 5.82, 12.11], [-0.98, 2.52, 12.11], [-5.52, 4.17, 12.11], [-7.16, 5.41, 12.32], [-2.63, 1.98, 13.25], [-5.45, 4.12, 14.18], [-0.06, 7.01, 14.38], [-2.56, 3.72, 14.37], [-7.1, 5.36, 14.41], [-1.37, 1.04, 14.59], [-4.22, 3.19, 15.51], [-7.03, 5.32, 16.5], [-5.85, 2.65, 16.69], [-4.16, 4.91, 16.69], [-1.3, 0.99, 16.63], [-2.93, 2.26, 16.8], [-5.78, 4.36, 17.84], [-1.3, 0.95, 18.66], [-1.64, 3.77, 18.95], [0.13, 6.16, 18.84], [-2.9, 2.21, 18.85], [-4.49, 3.41, 19.15], [-3.2, 3.65, 34.34], [-5.32, 2.25, 33.19], [-5.41, 5.05, 33.2], [-7.61, 6.43, 32.08], [-5.39, 3.65, 30.7], [-3.19, 2.25, 29.54], [-3.26, 5.04, 29.54], [-5.46, 6.43, 28.28], [-3.22, 3.65, 27.03], [-5.34, 2.29, 25.73], [-5.47, 5.08, 25.81], [-7.57, 6.34, 24.24], [-4.5, 3.82, 23.45], [-2.96, 1.93, 22.04], [-3.3, 5.04, 20.92], [-6.34, 4.84, 21.47], [-7.54, 3.65, 34.34], [-5.46, 7.81, 33.19], [-9.75, 5.05, 33.2], [-11.95, 6.43, 32.08], [-5.53, 9.21, 30.7], [-3.32, 7.82, 29.54], [-7.6, 5.04, 29.54], [-9.8, 6.43, 28.28], [-7.56, 3.65, 27.03], [-5.53, 7.82, 25.83], [-9.72, 5.04, 25.66], [-12.0, 6.5, 24.57], [-6.01, 9.07, 23.31], [-3.88, 7.97, 22.03], [-9.11, 5.01, 20.95], [-10.77, 7.1, 21.94], [-7.67, 9.21, 34.34], [-9.8, 7.81, 33.19], [3.26, 5.05, 33.2], [1.07, 6.43, 32.08], [-9.87, 9.21, 30.7], [-7.66, 7.82, 29.54], [-11.94, 5.04, 29.54], [-0.99, 0.86, 28.28], [-7.7, 9.21, 27.03], [-9.82, 7.78, 25.85], [3.28, 5.02, 25.78], [1.06, 6.31, 24.54], [-9.27, 9.19, 23.41], [-7.23, 7.37, 20.98], [-7.72, 10.11, 21.2], [2.57, 5.11, 21.17], [1.14, 3.65, 34.34], [-0.99, 2.25, 33.19], [-1.07, 5.05, 33.2], [-3.27, 6.43, 32.08], [-1.05, 3.65, 30.7], [1.15, 2.25, 29.54], [1.08, 5.04, 29.54], [-1.12, 6.43, 28.28], [1.12, 3.65, 27.03], [-1.04, 2.26, 25.86], [-1.2, 5.09, 25.74], [-3.32, 6.58, 24.37], [-1.09, 3.49, 23.39], [-0.17, 1.96, 20.87], [-0.25, 4.77, 21.17], [-1.43, 7.26, 21.09]], "largest_force_eV_per_A": 0.032}, "notes_on_the_results": {"warnings": ["The interface has rearranged, moving an atom of Sn in AuSn by 2.0 Å. The work includes that, and another search could end elsewhere."]}, "run_times": ["structure search with the learned potential PET-MAD and D3 (172 atoms): 377 s on 16 vCPUs (AMD EPYC).", "r²SCAN+rVV10 relaxation of a slab in our DFT code, 5 runs (64 to 172 atoms): 120 to 1,578 s each on 16 vCPUs (AMD EPYC, Intel Xeon).", "r²SCAN+rVV10 single point of a slab in our DFT code (172 atoms): 224 s on 60 vCPUs (Intel Xeon).", "r²SCAN+rVV10 single point of a slab in our DFT code, 4 runs (64 to 172 atoms): 88 to 1,020 s each on 16 vCPUs (AMD EPYC, Intel Xeon)."]}